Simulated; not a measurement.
{"formula": "CrNiPt2", "space_group": "P4/mmm", "property": "electric field gradients and quadrupole couplings", "method": {"name": "r²SCAN", "program": "our DFT code", "known_error": "These runs use our DFT code's usual PAW data, as the ground state did."}, "notes": ["The gradients are for atoms at rest. Vzz is the tensor's principal value of largest size. A coupling is the size of eQVzz/h, for the isotope's tabulated quadrupole moment Q (Stone, IAEA, INDC(NDS)-0833, 2021).", "Spin–orbit coupling is left out, which can move the gradients at and beside Pt. In our tests it moved some heavy elements' by next to nothing, and Bi's in Bi₂Se₃ by over half.", "We haven't compared a gradient at Pt with measurement, so the known error doesn't cover it.", "The gradients are those of the magnetic state, whose order, uneven filling of the orbitals or slight distortion can give a site a gradient or an asymmetry that the structure's symmetry forbids. Where it makes a site's atoms differ, the largest is given. An NQR line leaves out the hyperfine field of that order, which would split it.", "The remaining notes are on the crystal's structure and ground state.", "r²SCAN puts the magnetic metals Cr, Fe and Co too low in energy beside many of their compounds, so one that has been made can seem unstable, most of all where that element is among its competing phases.", "r²SCAN can give a metal moments that are too large, or that the real one lacks, and can choose the wrong order."], "caution": "Some of these results are doubtful; see the notes after them.", "values": {"sites": {"Cr": {"Vzz_1e21_V_per_m2": 0.53, "asymmetry": 0.0, "isotope": "53Cr", "quadrupole_coupling_size_MHz": 1.91, "highest_NQR_line_MHz": 0.955}, "Ni": {"Vzz_1e21_V_per_m2": 2.68, "asymmetry": 0.0, "isotope": "61Ni", "quadrupole_coupling_size_MHz": 10.5, "highest_NQR_line_MHz": 5.24}, "Pt": {"Vzz_1e21_V_per_m2": 5.41, "asymmetry": 0.54, "Vzz_axis": "along c"}}}, "structure": {"cell": {"a": 3.845, "c": 3.696}, "sites": [["Cr", "1a", 0, 0, 0], ["Ni", "1c", 0.5, 0.5, 0], ["Pt", "2e", 0, 0.5, 0.5]], "relaxed_in": "r²SCAN", "starting_structure": "a calculated one from the Alexandria database"}, "ground_state": {"method": "r²SCAN", "program": "our DFT code", "energy_above_hull_meV_per_atom": 28, "magnetic_order": "ferromagnetic"}, "notes_on_the_results": {"notes": ["By Löwdin's projections in our DFT code, Pt's d orbitals hold 8.96 electrons, and dxy + dx²−y² − (dxz + dyz)/2 − dz² is −0.07, with z along the axis of Vzz. These counts move charge from anions to cations, so they compare only between sites with like neighbours, and to about 0.03 electron. A positive imbalance makes Vzz more positive, but uneven p orbitals, which aren't counted, often outweigh it.", "The gradient at Pt is what is left of large parts that cancel.", "The gradient at Ni is less sure than the known error says. In our repeats of gradients over 0.3 × 10²¹ V/m² that passed our other checks, our DFT code's and VASP's sizes differed by over a quarter at 17 of 48 sites of Ni, against 4% of the sites of most other elements.", "At Cr and Ni, a coarser mesh of k-points may change the gradient by up to a quarter, or by 0.04 × 10²¹ V/m² where it is small."]}, "run_times": {"this_property": ["Our DFT code, r²SCAN single point with electric field gradients (4 atoms, 18,000 k-points, spin-polarised): 35 s on 16 vCPUs (Intel Xeon).", "Our DFT code, r²SCAN single point with electric field gradients on a coarser k-mesh as a check (4 atoms, 7,128 k-points, spin-polarised): 65 s on 4 vCPUs (Intel Xeon).", "Our DFT code, r²SCAN single point (4 atoms, 4,050 k-points, spin-polarised): 86 s on 4 vCPUs (AMD EPYC).", "Together these used 19 vCPU-minutes."]}}